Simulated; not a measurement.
{"material": "amorphous SiO₂/largely crystalline HfO₂ with an oxide layer of 75% Ta and 25% V", "family": "dipole layers between amorphous silica and largely crystalline hafnia", "design": {"dopant": "Ta", "codopant": "V", "share": 25}, "added_cations_1e14_per_cm2": {"Ta": 5.44, "V": 1.81}, "method": "Learned potentials made this structure. NEP89 quenched the two films, and PET-MAD relaxed them, and then, with every mass set to 25 u, melted the middle of the stack at 5000 K, held it at 3200 K for 4.5 ps, cooled it to 1400 K in 9 ps and then to 100 K, and relaxed it. r²SCAN at 500 eV (PAW, Γ point, dipole correction) then relaxed it for up to 12 steps, towards 0.12 eV/Å. Atoms tagged 0 stayed where the potentials put them, and those tagged 2 moved as one body. The undoped stacks' and crystalline oxides' values were calculated beforehand in the DFT code, with the same PAW files. A threshold shift is the vacuum step of a blank, which is the same stack with a layer of HfO₂, less this stack's.", "check_against_measurements": "This method missed its check: for six elements, differences between mean shifts were 0.32 V off, where 0.25 was allowed and predicting no change gives 0.44. That supports a large change's direction, and not its size. The other quantities are unchecked. No measured shift was compared for V.", "limits": "There is no silicon channel, gate metal or fixed charge, and the layer was put at the interface by hand. The potentials have no explicit long-range electrostatics. PET-MAD's energies favour large dipoles more than r²SCAN's do, so it probably exaggerates differences between layers. The slab's free faces can set its gap. The melt's height is fixed by an assumed volume for each oxide, which the added thickness mostly repeats.", "note": "This is one small glass. Its step scatters from glass to glass by 0.6 to 1.2 V, depending on the layer, so only the mean of many is a prediction. A state's shares are as the DFT code divides it among the atoms, and another division would give other shares.", "zero_of_the_shifts": "The blank only adds HfO₂ to HfO₂, which should shift nothing, yet its vacuum step lies 0.26 ± 0.05 V from that of the stack with no layer, for an unknown cause. So the zero of these shifts is unsure by about that much, and those from the blank were mostly more negative than the measured ones. This layer's mean shift is negative from the blank and positive from the stack with no layer, so the calculation doesn't show which way it moves a threshold.", "threshold_shift_of_all_cells_V": {"mean": -0.199, "standard_error": 0.051, "cells": 126, "mean_from_the_stack_with_no_layer": 0.058}, "r2SCAN": {"vacuum_step_hafnia_less_silica_eV": -1.67, "slab_gap_eV": 2.435, "highest_filled_state_shares": {"Si": 0.0, "O": 0.96, "Hf": 0.01, "Ta": 0.02, "V": 0.01}, "lowest_empty_state_shares": {"Si": 0.0, "O": 0.23, "Hf": 0.02, "Ta": 0.03, "V": 0.72}, "threshold_shift_V": 0.274, "largest_force_left_eV_per_angstrom": 0.118, "dopants": {"Ta": {"effective_coordination_number": 5.49, "oxygen_bond_angstrom": 1.961, "share_of_its_oxygens_on_Si": 0.24, "share_of_its_oxygens_on_Hf": 0.4}, "V": {"effective_coordination_number": 3.82, "oxygen_bond_angstrom": 1.743, "share_of_its_oxygens_on_Si": 0.0, "share_of_its_oxygens_on_Hf": 0.56}}, "Si_O_Si_bridges": 44, "oxygens_on_one_Si": 8, "O_O_bonds": 0}, "structure_from_the_learned_potentials": {"cell_angstrom": [10.5, 10.5, 30.0], "elements": "Si O O Si O O O O O O O O O O Si O O O O Si O Si O Si O O O Si O O Si O Si Si O O O O O Si O O Si Si Si Si Si O O O O O O Si Si O O O Si Si Si Si O O O O O O Si Si O O O O Hf O O Hf Hf O O Hf O O O O O Hf Hf O O Hf Hf O O Hf O O O O O Hf O O O Hf Hf Hf O O Hf O O O Hf O O O O O O O O Hf O Hf Hf Hf Hf O O O O O O O O Hf Hf Hf Hf O O O O Ta O O O Ta O Ta V O O O O Ta O O V O O Ta O O O O O O O Ta", "tags": "1001111100110100100000001010110110011001000101000001100100111100111110012212212222211111122211212111212122211212122211221122112121112212122211111111111111111111111111111111", "positions_angstrom": [[4.94, 5.094, 9.944], [6.033, 1.217, 6.447], [3.886, 8.082, 8.763], [3.512, 2.889, 14.839], [1.553, 3.658, 11.527], [1.464, 6.303, 11.735], [10.407, 0.303, 9.877], [3.278, 5.049, 10.099], [4.447, 2.524, 8.173], [1.002, 2.716, 5.41], [3.118, 2.62, 13.243], [7.49, 2.115, 11.325], [8.086, 0.843, 8.132], [1.348, 7.897, 9.779], [3.244, 1.565, 8.703], [6.092, 9.52, 7.979], [3.929, 4.418, 15.157], [9.304, 9.105, 8.181], [6.905, 5.936, 6.175], [1.547, 9.244, 6.014], [5.449, 5.414, 8.426], [9.769, 4.477, 8.642], [0.288, 3.91, 7.542], [2.596, 6.413, 6.137], [3.96, 0.001, 12.84], [10.462, 9.365, 5.734], [7.988, 10.131, 10.333], [6.982, 0.121, 7.149], [0.034, 1.185, 15.447], [5.502, 6.177, 11.047], [2.14, 1.703, 6.025], [8.993, 4.707, 18.938], [6.551, 5.966, 12.314], [4.805, 9.402, 8.95], [7.857, 9.764, 6.081], [8.674, 3.66, 9.596], [5.154, 9.5, 10.541], [8.753, 5.523, 7.952], [1.642, 5.239, 5.539], [2.384, 2.294, 11.795], [5.622, 3.816, 6.274], [9.032, 7.354, 6.118], [8.516, 5.862, 6.388], [7.941, 0.612, 11.63], [4.952, 2.414, 6.623], [0.236, 0.09, 11.501], [9.152, 8.893, 6.546], [4.192, 6.049, 6.117], [2.104, 0.169, 5.473], [2.278, 7.878, 5.432], [9.487, 4.816, 5.527], [3.057, 1.946, 10.298], [0.549, 9.023, 11.898], [5.515, 5.344, 6.79], [2.284, 7.912, 8.514], [6.981, 10.334, 12.622], [2.138, 6.531, 7.692], [2.01, 1.713, 7.661], [9.01, 10.384, 9.115], [1.579, 7.88, 11.369], [1.694, 5.033, 10.7], [7.432, 3.604, 10.698], [3.814, 0.082, 8.541], [1.738, 9.137, 7.617], [0.418, 5.073, 9.681], [9.427, 0.616, 12.28], [5.866, 3.76, 10.226], [1.441, 1.005, 12.008], [4.387, 9.22, 11.933], [0.465, 4.179, 5.952], [3.65, 2.209, 5.675], [7.484, 7.327, 12.542], [7.25, 10.055, 24.524], [2.002, 3.044, 24.541], [2.367, 1.332, 20.44], [2.002, 10.048, 24.529], [4.446, 6.541, 24.59], [10.139, 10.174, 19.271], [5.875, 3.044, 23.05], [9.69, 3.048, 24.587], [7.25, 3.051, 24.517], [0.63, 10.049, 23.057], [9.691, 6.551, 24.581], [1.352, 7.75, 18.76], [6.546, 8.098, 18.769], [3.932, 1.426, 19.084], [8.662, 3.037, 20.786], [10.142, 6.448, 19.202], [2.433, 8.232, 20.475], [2.002, 6.551, 24.54], [4.446, 3.039, 24.585], [0.632, 3.05, 23.066], [2.302, 4.838, 20.465], [8.666, 10.136, 20.747], [10.015, 4.798, 22.772], [4.954, 6.475, 19.006], [2.038, 8.296, 22.578], [6.156, 10.001, 20.831], [3.417, 10.077, 20.68], [2.428, 9.826, 17.542], [7.286, 8.298, 22.572], [7.657, 8.283, 20.503], [10.013, 8.3, 22.766], [5.904, 6.36, 17.094], [2.041, 4.801, 22.584], [8.544, 8.299, 24.154], [3.294, 1.291, 24.163], [7.562, 1.293, 20.411], [0.952, 10.062, 20.787], [7.288, 4.806, 22.568], [10.167, 3.101, 19.353], [4.445, 10.041, 24.588], [6.074, 2.887, 20.828], [9.691, 10.049, 24.58], [8.541, 1.299, 24.152], [7.285, 1.299, 22.566], [1.253, 7.743, 16.099], [3.757, 4.684, 18.913], [10.014, 1.302, 22.768], [4.758, 1.292, 22.766], [0.894, 2.988, 20.935], [6.162, 6.605, 20.862], [4.764, 4.795, 22.775], [3.294, 8.291, 24.163], [7.919, 9.342, 16.991], [4.783, 6.231, 15.417], [8.542, 4.798, 24.155], [4.89, 10.099, 19.196], [5.876, 10.045, 23.055], [6.458, 1.048, 18.69], [5.312, 2.891, 17.365], [3.46, 6.49, 20.632], [2.038, 1.304, 22.578], [4.762, 8.292, 22.772], [4.704, 1.719, 15.113], [7.252, 6.55, 24.534], [3.425, 3.106, 20.742], [0.632, 6.549, 23.063], [5.881, 6.545, 23.06], [3.297, 4.792, 24.168], [7.595, 4.805, 20.492], [6.193, 4.698, 19.106], [3.92, 8.159, 15.295], [0.887, 6.553, 20.926], [4.901, 10.293, 17.091], [7.161, 8.773, 13.724], [6.15, 10.159, 14.989], [3.428, 6.604, 17.21], [0.959, 4.762, 18.974], [4.284, 9.914, 14.663], [10.404, 10.084, 17.232], [4.87, 3.19, 19.255], [2.35, 7.996, 17.202], [3.088, 8.318, 11.683], [6.889, 7.632, 15.295], [9.09, 1.393, 18.944], [1.158, 1.501, 18.692], [5.945, 1.279, 16.633], [3.988, 8.3, 19.06], [8.84, 9.442, 14.437], [7.346, 7.665, 17.065], [7.802, 1.468, 16.157], [5.218, 8.508, 13.164], [9.049, 0.058, 15.923], [9.345, 8.351, 19.256], [8.697, 6.797, 17.338], [5.743, 5.751, 13.693], [7.578, 4.767, 11.844], [8.711, 6.493, 20.699], [2.406, 2.449, 16.015], [2.513, 0.016, 15.133], [1.574, 0.8, 16.556]]}, "structure_after_r2SCAN": {"cell_angstrom": [10.5, 10.5, 30.0], "elements": "Si O O Si O O O O O O O O O O Si O O O O Si O Si O Si O O O Si O O Si O Si Si O O O O O Si O O Si Si Si Si Si O O O O O O Si Si O O O Si Si Si Si O O O O O O Si Si O O O O Hf O O Hf Hf O O Hf O O O O O Hf Hf O O Hf Hf O O Hf O O O O O Hf O O O Hf Hf Hf O O Hf O O O Hf O O O O O O O O Hf O Hf Hf Hf Hf O O O O O O O O Hf Hf Hf Hf O O O O Ta O O O Ta O Ta V O O O O Ta O O V O O Ta O O O O O O O Ta", "tags": "1001111100110100100000001010110110011001000101000001100100111100111110012212212222211111122211212111212122211212122211221122112121112212122211111111111111111111111111111111", "positions_angstrom": [[4.924, 4.989, 9.902], [6.033, 1.217, 6.447], [3.886, 8.082, 8.763], [3.545, 2.502, 14.767], [1.546, 3.585, 11.539], [1.472, 6.228, 11.726], [10.387, 0.282, 9.878], [3.266, 4.944, 10.071], [4.447, 2.524, 8.173], [1.002, 2.716, 5.41], [3.14, 2.416, 13.176], [7.494, 2.011, 11.259], [8.086, 0.843, 8.132], [1.319, 7.85, 9.757], [3.244, 1.565, 8.703], [6.092, 9.52, 7.979], [3.992, 4.013, 15.089], [9.304, 9.105, 8.181], [6.905, 5.936, 6.175], [1.547, 9.244, 6.014], [5.449, 5.414, 8.426], [9.769, 4.477, 8.642], [0.288, 3.91, 7.542], [2.596, 6.413, 6.137], [3.934, -0.21, 12.86], [10.462, 9.365, 5.734], [7.987, 10.046, 10.315], [6.982, 0.121, 7.149], [0.003, 0.909, 15.456], [5.492, 6.064, 10.992], [2.14, 1.703, 6.025], [8.841, 4.153, 18.657], [6.575, 5.801, 12.197], [4.805, 9.402, 8.95], [7.857, 9.764, 6.081], [8.678, 3.568, 9.506], [5.17, 9.469, 10.532], [8.753, 5.523, 7.952], [1.642, 5.239, 5.539], [2.36, 2.202, 11.764], [5.622, 3.816, 6.274], [9.032, 7.354, 6.118], [8.516, 5.862, 6.388], [7.925, 0.514, 11.615], [4.952, 2.414, 6.623], [0.213, 0.008, 11.486], [9.152, 8.893, 6.546], [4.192, 6.049, 6.117], [2.104, 0.169, 5.473], [2.278, 7.878, 5.432], [9.487, 4.816, 5.527], [3.048, 1.906, 10.286], [0.54, 8.945, 11.886], [5.515, 5.344, 6.79], [2.284, 7.912, 8.514], [6.979, 10.215, 12.605], [2.138, 6.531, 7.692], [2.01, 1.713, 7.661], [8.998, 10.37, 9.108], [1.56, 7.8, 11.342], [1.693, 4.954, 10.7], [7.441, 3.486, 10.602], [3.814, 0.082, 8.541], [1.738, 9.137, 7.617], [0.399, 5.032, 9.707], [9.404, 0.515, 12.282], [5.868, 3.658, 10.157], [1.419, 0.919, 11.974], [4.383, 9.089, 11.884], [0.465, 4.179, 5.952], [3.65, 2.209, 5.675], [7.49, 7.164, 12.391], [7.102, 9.486, 24.248], [1.854, 2.475, 24.266], [2.253, 0.795, 20.198], [1.855, 9.48, 24.254], [4.298, 5.972, 24.315], [10.016, 9.581, 19.015], [5.727, 2.475, 22.774], [9.542, 2.479, 24.312], [7.102, 2.482, 24.242], [0.482, 9.48, 22.782], [9.544, 5.982, 24.306], [1.25, 7.176, 18.495], [6.458, 7.631, 18.494], [3.812, 0.912, 18.836], [8.53, 2.476, 20.507], [10.009, 5.878, 18.915], [2.32, 7.675, 20.217], [1.854, 5.982, 24.264], [4.298, 2.47, 24.31], [0.484, 2.481, 22.791], [2.157, 4.299, 20.196], [8.541, 9.576, 20.495], [9.867, 4.23, 22.496], [4.833, 5.931, 18.703], [1.89, 7.728, 22.302], [6.012, 9.456, 20.565], [3.292, 9.54, 20.422], [2.373, 9.313, 17.46], [7.139, 7.729, 22.297], [7.528, 7.722, 20.248], [9.865, 7.731, 22.49], [5.929, 5.905, 16.857], [1.894, 4.232, 22.309], [8.397, 7.73, 23.879], [3.146, 0.722, 23.887], [7.445, 0.721, 20.153], [0.823, 9.512, 20.518], [7.14, 4.238, 22.293], [10.025, 2.55, 19.079], [4.297, 9.472, 24.312], [5.949, 2.33, 20.558], [9.543, 9.48, 24.305], [8.393, 0.73, 23.876], [7.137, 0.731, 22.29], [1.257, 7.29, 15.825], [3.6, 4.152, 18.644], [9.866, 0.733, 22.492], [4.611, 0.723, 22.491], [0.745, 2.43, 20.668], [6.052, 6.077, 20.588], [4.616, 4.226, 22.5], [3.146, 7.722, 23.888], [7.94, 8.959, 16.879], [4.765, 5.832, 15.24], [8.394, 4.23, 23.879], [4.736, 9.567, 18.914], [5.728, 9.476, 22.78], [6.358, 0.445, 18.432], [5.267, 2.405, 17.192], [3.336, 5.932, 20.378], [1.89, 0.735, 22.302], [4.614, 7.724, 22.497], [4.716, 1.325, 14.957], [7.104, 5.981, 24.258], [3.288, 2.576, 20.514], [0.485, 5.981, 22.788], [5.733, 5.976, 22.785], [3.149, 4.223, 23.892], [7.467, 4.254, 20.223], [6.044, 4.187, 18.867], [3.902, 7.742, 15.141], [0.758, 5.988, 20.652], [4.751, 9.859, 16.796], [7.172, 8.579, 13.594], [6.183, 9.8, 14.913], [3.394, 6.122, 16.999], [0.819, 4.201, 18.701], [4.261, 9.53, 14.634], [10.429, 9.572, 16.998], [4.722, 2.679, 19.028], [2.29, 7.525, 16.986], [3.09, 8.201, 11.586], [6.936, 7.323, 15.12], [8.988, 0.813, 18.67], [1.088, 1.029, 18.449], [5.96, 0.818, 16.461], [3.901, 7.75, 18.85], [8.896, 9.144, 14.281], [7.352, 7.253, 16.843], [7.793, 1.124, 16.01], [5.223, 8.296, 13.059], [9.043, -0.298, 15.805], [9.241, 7.782, 19.044], [8.691, 6.333, 17.061], [5.776, 5.478, 13.55], [7.631, 4.646, 11.728], [8.592, 5.922, 20.431], [2.441, 2.022, 15.915], [2.456, -0.444, 15.04], [1.56, 0.393, 16.456]]}, "run_times": ["melt and quench of 2 cells with the learned potential PET-MAD, 64 runs (172 atoms): 2,149 to 5,078 s each on 4 vCPUs (AMD EPYC, Intel Xeon).", "r²SCAN relaxation, 128 runs (172 atoms): 144 to 738 s each on 16 vCPUs (AMD EPYC, Intel Xeon).", "HSE06 single point, 4 runs (172 atoms): 580 to 1,245 s each on 16 vCPUs (AMD EPYC, Intel Xeon)."]}